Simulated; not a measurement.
{"formula": "Rb2CuBrCl3", "space_group": "Aea2", "property": "effective masses", "method": {"name": "r²SCAN+rVV10 without spin–orbit coupling or phonons, as the bare bands' conductivity masses, averaged over each edge's carriers at 300 K", "program": "The DFT code and BoltzTraP2 26.3.1"}, "notes": ["A carrier's mass is the harmonic mean over directions.", "The distance to the next band is the least at one k-point, among the states within 0.1 eV of the edge.", "The moments are held in their order, which a real crystal may have lost at 300 K. Another order, even of nearly the same energy, can halve or double a heavy mass.", "Values are capped at 50 mₑ. A heavier mass is only rough, and the interpolation's noise can make it far too light.", "The remaining notes are on the crystal's structure and ground state.", "Without a U, the gap in r²SCAN+rVV10 of a compound with moments on an open d shell can be several times too narrow.", "r²SCAN+rVV10 can choose the wrong magnetic order, or give one to a crystal that really has none."], "caution": "Some of these results are doubtful; see the notes after them.", "structure": {"cell": {"a": 7.079, "b": 7.079, "c": 15.933}, "sites": [["Rb", "4a", 0, 0, 0], ["Rb", "4a", 0, 0, 0.274], ["Cu", "4a", 0, 0, 0.6312], ["Br", "4a", 0, 0, 0.7904], ["Cl", "4a", 0, 0, 0.4833], ["Cl", "8b", 0.2263, 0.2263, 0.634]], "relaxed_in": "r²SCAN+rVV10", "starting_structure": "a calculated one from the Materials Project"}, "values": {"electron_mass_mₑ": 4.1, "electron_masses_by_direction_mₑ": {"along b": 2.7, "along a": 2.7, "along c": "over 50"}, "electron_density_of_states_mass_mₑ": 12, "effective_density_of_conduction_states_at_300_K_per_cm3": 1e+21, "distance_to_the_next_conduction_band_of_its_spin_eV": 0.0, "hole_mass_mₑ": 1.1, "hole_masses_by_direction_mₑ": {"along b": 0.75, "along a": 0.75, "along c": "over 50"}, "hole_density_of_states_mass_mₑ": 1.5, "effective_density_of_valence_states_at_300_K_per_cm3": 4.5e+19, "distance_to_the_next_valence_band_of_its_spin_eV": 0.28}, "ground_state": {"method": "r²SCAN+rVV10", "program": "dft", "energy_above_hull_meV_per_atom": 2, "magnetic_order": "antiferromagnetic", "kind_of_order_is_decided_in_this_method": false}, "notes_on_the_results": {"notes": ["Electrons: 2.71 mₑ along b, 2.71 along a and over 1100 along c, with a harmonic mean of 4.06. Their density-of-states mass, with all bands and valleys, is 12.0 mₑ. At the edge's own wavevector, the next band of its spin lies 0.21 eV higher. Among the states within 0.1 eV of the edge, that vertical distance falls to zero.", "Holes: 0.75 mₑ along b, 0.75 along a and 700 along c, with a harmonic mean of 1.12. Their density-of-states mass, with all bands and valleys, is 1.48 mₑ. At the edge's own wavevector, the next band of its spin lies 0.37 eV lower. Among the states within 0.1 eV of the edge, that vertical distance falls to about 0.28 eV.", "The gap of these bands, 0.74 eV, is well under HSE06's, 2.44, but HSE06 can overstate the gaps of such compounds, so either may be the nearer.", "The magnetic cell is twice as large as the crystal's primitive cell. That folds the bands, so the next band can be the same one, brought from another wavevector.", "The remaining notes are on the crystal's structure and ground state.", "The magnetic order is undecided, since the lowest states are too close to rank with confidence."], "on_the_method": {"known_error": "We have no test on magnets or on bands as narrow as its electrons', whose masses depend strongly on the functional, and whose real carriers often hop as small polarons."}}, "run_times": {"this_property": ["r²SCAN+rVV10 single point with band energies, 7 runs (28 atoms, 60 k-points, spin-polarised): from 39 s (bands at 1 k-point) to 6.9 min (bands at 320 k-points) on 16 vCPUs (Intel Xeon), summing to 31 min.", "BoltzTraP2, band interpolation and Boltzmann transport (28 atoms, 8 bands, 521 irreducible k-points): 6 s on 4 vCPUs (Intel Xeon).", "Together these used 8.3 vCPU-hours."]}}